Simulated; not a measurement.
{"formula": "CoPdF6", "space_group": "R-3", "property": "dielectric response", "method": {"name": "r²SCAN+U (U = 2.3 eV on Co) finite displacements for the vibrations and the Born charges, by forces and Berry phases, and HSE06 perturbation theory for the electronic permittivity, at 0 K, in its magnetic order", "program": "dft", "known_error": "In our tests of this method on magnetic insulators in which HSE06 gave a value, most of them with a U, the electronic permittivity was typically 5% from the measured one (12 crystals, whose mean errors reached 10%), and the static one typically 7% (15, many measured at room temperature, whose mean errors reached 21%)."}, "notes": ["Perturbation theory here doesn't take r²SCAN with spin, so the electronic permittivity is HSE06's, on the same structure.", "The indices and the reflectance, at normal incidence, hold well below the gap and above the vibrations, and the polarisability is by Clausius and Mossotti's relation. A single permittivity is a mean over directions, and the single index and the reflectance follow from the mean electronic permittivity. The principal indices are listed lowest first, and the birefringence is their spread.", "Tensors have x along a and y in the plane of a and b, and a Born tensor is that of the atom at its site's listed position, with a row for each direction of the field.", "The listed frequencies are harmonic, at Γ and transverse, with each degenerate set given once. Stability away from Γ wasn't calculated.", "The remaining notes are on the crystal's structure and ground state.", "In our tests on five chlorides and bromides, the gap in r²SCAN with a U was up to 1.5 eV too narrow. We have tested no fluoride, whose gap may be several eV too narrow.", "r²SCAN+U can choose the wrong magnetic order, or give one to a crystal that really has none."], "caution": "Some of these results are doubtful; see the notes after them.", "structure": {"cell": {"a": 4.966, "c": 13.575}, "sites": [["Co", "3a", 0, 0, 0], ["Pd", "3b", 0, 0, 0.5], ["F", "18f", 0.0077, 0.3573, 0.2486]], "relaxed_in": "r²SCAN+U (U = 2.3 eV on Co)", "starting_structure": "a calculated one from the Alexandria database"}, "values": {"static_permittivity": 5.57, "electronic_permittivity": 3.91, "ionic_permittivity": 1.66, "refractive_index": 1.98, "principal_refractive_indices": [1.943, 1.943, 2.043], "birefringence": 0.1, "reflectance_below_the_gap": 0.108, "electronic_polarisability_Å3_per_formula_unit": 11.4, "static_permittivity_tensor": [[5.04, 0, 0], [0, 5.04, 0], [0, 0, 6.64]], "electronic_permittivity_tensor": [[3.78, 0, 0], [0, 3.78, 0], [0, 0, 4.17]], "born_charges_e": [{"site": "Co", "mean": 2.2, "tensor": [[1.95, -0.47, 0], [0.47, 1.95, 0], [0, 0, 2.72]]}, {"site": "Pd", "mean": 3.3, "tensor": [[3.17, 0.54, 0], [-0.54, 3.17, 0], [0, 0, 3.56]]}, {"site": "F", "mean": -0.92, "tensor": [[-0.88, -0.45, 0.64], [-0.43, -0.83, 0.53], [0.52, 0.5, -1.05]]}], "infrared_active_frequencies_cm-1": [198, 201, 241, 272, 356, 371, 570, 571], "permittivity_that_each_adds": [0.12, 0.42, 0.1, 0.03, 0.06, 0.12, 0.31, 0.51], "other_optical_frequencies_cm-1": [151, 228, 260, 281, 512, 522], "highest_polar_longitudinal_frequency_cm-1": 634}, "ground_state": {"method": "r²SCAN+U", "program": "dft", "energy_above_hull_meV_per_atom": 0, "magnetic_order": "ferromagnetic"}, "notes_on_the_results": {"notes": ["Of the 1.66 that the ions add to the mean permittivity, 0.51 comes from the vibration at 571 cm⁻¹ (kinetic energy 76% F and 24% Pd), 0.42 from that at 201 cm⁻¹ (55% Co and 42% F) and 0.31 from that at 570 cm⁻¹ (74% F and 26% Pd). The lowest vibration that adds 0.1 or more is at 198 cm⁻¹ (74% F and 25% Co), and adds 0.12. The polar vibrations' mean frequency, weighted by what each adds and taken over inverse squares, is 293 cm⁻¹.", "The lowest optical vibration's kinetic energy is 100% F, and the highest one's 76% F and 24% Pd.", "Where the gap without exact exchange is narrow or closed, as it is here, HSE06's electronic permittivity can be far off.", "The structure's symmetry forbids piezoelectricity.", "For comparison, the crystal was relaxed again and calculated wholly in PBEsol, with a U of 3.32 eV on Co. Its volume there is 0.7% larger. Its gap on the k-mesh is then 1.36 eV. That gives a mean electronic permittivity of 5.36 and a static one of 7.00, with the lowest vibration at 139 cm⁻¹. That relaxation, and any run in PBEsol with phonons or Berry phases, count in this record's times, but not in its values."]}, "run_times": {"this_property": ["r²SCAN+U finite-difference Γ-point phonons with their ground state (8 atoms, 196 k-points, spin-polarised): 1.8 min on 16 vCPUs (Intel Xeon).", "r²SCAN+U single point with Berry-phase polarisation (8 atoms, 6×6×6 k-mesh, spin-polarised): 16 s on 4 vCPUs (Intel Xeon).", "r²SCAN+U single point with Berry-phase polarisation, 8 runs (8 atoms, 6×6×6 k-mesh, spin-polarised): 12 to 34 s each on 16 vCPUs, summing to 2.8 min.", "HSE06 single point (8 atoms, 4×4×4 k-mesh, spin-polarised): 38 s on 16 vCPUs (Intel Xeon).", "HSE06 DFPT permittivity and Born charges with their ground state (8 atoms, 4×4×4 k-mesh, further k-points of its own for the field's response, spin-polarised): 3.1 min on 16 vCPUs (Intel Xeon).", "PBEsol+U single point, 5 runs (8 atoms, spin-polarised): from 5 s (4×4×4 k-mesh, light settings) to 14 s (432 k-points) on 4 vCPUs (AMD EPYC), summing to 37 s.", "PBEsol+U search for the lowest filling of the orbitals, 2 runs (8 atoms, 3×3×3 k-mesh, spin-polarised, light settings): 3 to 9 s each on 4 vCPUs (AMD EPYC).", "PBEsol+U relaxation (8 atoms, 98 k-points, spin-polarised, 6 steps): 12 s on 4 vCPUs (AMD EPYC).", "PBEsol+U single point with band energies, 3 runs (8 atoms, 432 k-points, spin-polarised): from 14 s (bands at 75 k-points) to 21 s (bands at 114 k-points) on 4 vCPUs (AMD EPYC), summing to 50 s.", "PBEsol+U DFPT Γ-point phonons, permittivity and Born charges with their ground state (8 atoms, 245 k-points, further k-points of its own for the field's response, spin-polarised): 85 s on 16 vCPUs (Intel Xeon).", "Together these used 2.7 vCPU-hours."]}}